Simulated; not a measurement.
{"formula": "Sc6Al2N", "space_group": "Fm-3m", "property": "phonon-limited electrical resistivity", "method": {"name": "An attempt at harmonic phonons and their coupling to the electrons by linear response in r²SCAN, without spin–orbit coupling, and then at the Boltzmann equation, whose result our own script scales to the converged plasma energy", "program": "dft", "known_error": "In our tests it gave 0.35 to 1.6 times the measured resistivities of 37 compounds, and typically 0.85 times."}, "notes": ["The DFT code relaxed the crystal again in r²SCAN, where its volume is the same. Linear response gave its harmonic phonons and their coupling to the electrons, on a mesh that stands for a supercell 13 Å wide. The electrons' smearing of 0.4 eV, with which the phonons were calculated, can hide a weak charge-density wave. For the sums over the Fermi surface, the phonons and their coupling were interpolated onto a much denser mesh.", "Spin fluctuations are left out, and if they are strong here they would add to the resistivity."], "caution": "Some of these results are doubtful; see the notes after them.", "structure": {"cell": {"a": 8.867}, "sites": [["Sc", "24e", 0.2454, 0, 0], ["Al", "8c", 0.25, 0.25, 0.25], ["N", "4a", 0, 0, 0]], "relaxed_in": "r²SCAN", "starting_structure": "a calculated one from the Alexandria database"}, "values": {"resistivity_300K_microohm_cm": null}, "ground_state": {"method": "r²SCAN", "program": "dft", "energy_above_hull_meV_per_atom": 50, "magnetic_order": "ferromagnetic", "kind_of_order_is_decided_in_this_method": false}, "notes_on_the_results": {"notes": ["No value is given. The ground state has moments, which a run in PBEsol didn't keep, and this calculation is of the crystal without them.", "The run's numbers follow all the same. They may be far off.", "By the Boltzmann equation, phonons give a perfect crystal 66.8 μΩ cm at 300 K.", "Carriers, in r²SCAN: a plasma energy of 2.84 eV, 1.09 states per eV per atom at the Fermi level, and a root mean square speed of 0.23 × 10⁶ m/s. The density of states is averaged over much less than 0.1 eV, and a mean over that range differs from it.", "Scattering: λ = 0.53, and λ_tr = 0.53 with each collision counted by how much it turns the current. Half of λ_tr comes from phonons under 24.6 meV. The lifetime, by Drude's formula, is 9.11 fs.", "In μΩ cm, the resistivity is 1207 λ_tr over the square of the plasma energy in eV, times 0.90 for how fully 300 K excites the phonons, and times 0.94 for the rest: the current favours the states that scatter least, and the bands change within kT of the Fermi level. With only the temperature and the phonons' excitation changed, as in Ziman's formula, it rises by 0.398% per K at 300 K, and falls to 7.09 μΩ cm at 77 K, where that formula errs high. Half of the resistivity at 77 K comes from phonons under 20.3 meV.", "The mean free path, weighted by the current, is 2.77 nm. That is so short that a real crystal's resistivity would begin to saturate, below this value. A square wire 8 nm wide along an edge of the cubic cell would have 81.3 μΩ cm, if its walls scatter every electron diffusely. Wires in other directions may differ: in our two tests on cubic metals, they gave up to 7% more in NiAl, and about twice as much in ReO₃.", "By Drude's formula, the resistivity is scaled from the plasma energy on the Fermi surface's mesh to the converged one. The mean free path isn't scaled, and its change with the mesh isn't given. With an eighth of the points on the mesh for the Fermi surface, the resistivity comes out within 1%, and the wire's differs by 3%. The full mesh's density of states is within 3% of the converged one. The phonons' own mesh wasn't refined.", "The remaining notes are on the crystal's structure and ground state.", "The magnetic order is undecided, since the lowest states are too close to rank with confidence. DFT often gives a metal weak moments that the real one lacks, so this one's may not be real."]}, "run_times": {"this_property": ["r²SCAN single point, 2 runs (9 atoms): 3 s (4×4×4 k-mesh) and 5 s (8×8×8 k-mesh) on 4 vCPUs.", "r²SCAN relaxation (9 atoms, 6×6×6 k-mesh, 3 steps): 6 s on 4 vCPUs (Intel Xeon 6975P-C).", "r²SCAN DFPT electron–phonon coupling with its ground state, Boltzmann resistivity and Eliashberg equations (9 atoms, 6×6×6 k-mesh, 2×2×2 q-mesh, 16×16×16 fine k- and q-mesh): 25 min on 16 vCPUs (Intel Xeon).", "Together these used 6.8 vCPU-hours."]}}